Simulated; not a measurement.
{"property": "segregation of a dopant, solute or vacancy to a planar fault", "host": "Ru", "host_structure": "fcc", "fault": "coherent twin boundary on (1 1 1)", "guest": "Pd on a site of Ru", "series": ["Guests on sites of Ru at the coherent twin boundary on (1 1 1) in fcc Ru"], "definition": "A segregation energy is that of the cell with the guest at a site, less that with it at the reference, 8.7 Å from the fault's middle. A negative one means that the fault binds the guest.", "method": "r²SCAN, with plane waves and PAW, in a fixed periodic cell of 192 sites, in which the faults lie 17 Å apart and the guest 9.3 Å from its images. The learned potential PET-MAD, which knows no charge, relaxed 15 starts, with the guest or its neighbours pushed off each site. r²SCAN relaxed every atom, from each ideal site, keeping each start's symmetry. The plane waves faded out smoothly about a cutoff of 450 eV, with Gaussian smearing of 0.2 eV, and energies are taken to zero width. It was relaxed on 4×4×1 k-points, and its energy is on 7×7×2. The DFT code's search for lower electronic states ran on each final structure, on the coarser mesh, and included magnetic ones. PBEsol and RPBE repeated the main sites as single points on r²SCAN's structures, at 360 and 360 eV. The structures were scaled by 0.996 for PBEsol and 1.012 for RPBE, which brings the pure host to that functional's own volume. There is no spin–orbit coupling, and no vibration or temperature. Neighbours are listed out to 3.27 Å, or to 1.22 times the nearest one's distance if that is more.", "known_errors": "No segregation energy has been checked directly. The changes that they imply in an intrinsic fault's energy missed their check against four measured alloys of Cu and Ag, with 5 to 10% of solute: all fell, as measured, but the median error was 75% (8 mJ/m²), and the three of Cu fell too far. Wider or longer cells, or denser k-meshes, moved the energies of ten substitutional solutes in nonmagnetic elemental metals by 0.005 eV (5%) on average, and at most by 0.02. Larger cells weren't tried in compounds. A search with three times the starts and no symmetry changed one of 13 cases drawn at random, none of them an interstitial, by over 0.01 eV. That was Ni in TiN, by 0.06, which can leave its site in several directions. A metal's expansion is an estimate, corrected by the finer mesh's stress and a guessed stiffness, and can differ by 0.05 Å from its relaxed structure's.", "doubts": ["Some of these results are doubtful; see the notes after them."], "segregation_energy_on_the_site_nearest_the_fault's_middle_eV": {"r2SCAN": 0.267, "PBEsol": 0.246, "RPBE": 0.251}, "agreement": "The methods agree on the sign. They span 0.021, or 8% of their mean size.", "lowest_site_near_the_fault": {"height_ang": -4.36, "segregation_energy_eV": {"r2SCAN": -0.065, "PBEsol": -0.063, "RPBE": -0.059}}, "sites": [{"height_ang": 0.0, "segregation_energy_eV": {"r2SCAN": 0.267, "PBEsol": 0.246, "RPBE": 0.251}, "r2SCAN": {"without_the_guest": {"stacking": "hexagonal", "neighbours_ang": "6 Ru at 2.638, 6 Ru at 2.677", "bader_charge_e": 0.01}, "neighbours_ang": "6 Ru at 2.685, 6 Ru at 2.705", "move_off_the_site_ang": 0.0, "bader_charge_e": -0.28, "segregation_on_the_coarser_mesh_eV": 0.282}}, {"height_ang": -2.14, "segregation_energy_eV": {"r2SCAN": 0.135, "PBEsol": 0.126, "RPBE": 0.126}, "r2SCAN": {"without_the_guest": {"stacking": "cubic", "neighbours_ang": "3 Ru at 2.638, 6 Ru at 2.677, 3 Ru at 2.709", "bader_charge_e": 0.0}, "neighbours_ang": "3 Ru at 2.684, 9 Ru at 2.717", "move_off_the_site_ang": 0.04, "bader_charge_e": -0.28, "segregation_on_the_coarser_mesh_eV": 0.143}}, {"height_ang": -4.36, "segregation_energy_eV": {"r2SCAN": -0.065, "PBEsol": -0.063, "RPBE": -0.059}, "r2SCAN": {"without_the_guest": {"stacking": "cubic", "neighbours_ang": "3 Ru at 2.661, 6 Ru at 2.677, 3 Ru at 2.709", "bader_charge_e": -0.01}, "neighbours_ang": "9 Ru at 2.714, 3 Ru at 2.731", "move_off_the_site_ang": 0.02, "bader_charge_e": -0.28, "segregation_on_the_coarser_mesh_eV": -0.059}}, {"height_ang": -6.53, "segregation_energy_eV": {"r2SCAN": 0.046}, "r2SCAN": {"without_the_guest": {"stacking": "cubic", "neighbours_ang": "3 Ru at 2.661, 6 Ru at 2.677, 3 Ru at 2.682", "bader_charge_e": 0.01}, "neighbours_ang": "3 Ru at 2.705, 9 Ru at 2.712", "move_off_the_site_ang": 0.01, "bader_charge_e": -0.28, "segregation_on_the_coarser_mesh_eV": 0.042}}, {"height_ang": -8.72, "role": "the reference", "stands_at_eV": 0.0, "r2SCAN": {"without_the_guest": {"stacking": "cubic", "neighbours_ang": "6 Ru at 2.677, 6 Ru at 2.682", "bader_charge_e": 0.0}, "neighbours_ang": "6 Ru at 2.713, 6 Ru at 2.718", "move_off_the_site_ang": 0.0, "bader_charge_e": -0.28}}], "change_in_the_fault's_energy_for_each_percent_of_those_sites_mJ_per_m2": {"about": "It's an estimate for dilute guests spread at random, with no segregation. One part sums the energies on the 5 atomic planes of Ru nearest the fault, and is uncertain by about 5.9, from the reference alone. The other is from the fault's own stress, as each per cent changes the lattice by +0.032%, taken as alike along all axes.", "r2SCAN": 9.3, "its_parts": {"from_the_sites": 10.5, "from_the_lattice": -1.2}}, "relaxation_volume_at_the_reference_from_the_cell's_pressure_r2SCAN_ang3": 1.3, "clean_fault_r2SCAN": {"energy_mJ_per_m2": -252, "expansion_along_the_normal_ang": -0.04, "volume_for_each_site_ang3": 13.53}, "perfect_crystal_r2SCAN": {"space_group": "Fm-3m (225)", "unstrained_cell_to_which_the_indices_refer": {"a_ang": 3.786, "b_ang": 3.786, "c_ang": 3.786, "alpha": 90.0, "beta": 90.0, "gamma": 90.0}, "bulk_modulus_at_fixed_shape_and_sites_GPa": 332}, "structures_r2SCAN": {"about": "The atoms are those nearest the guest, in Å from it, with z along the fault's normal.", "cell_ang": [[8.031, -4.636, 0.0], [0.0, 9.273, 0.0], [0.0, 0.0, 34.883]], "at_a_height_of_0.0_ang": ["Pd 0.000 0.000 0.000", "Ru 1.346 2.323 0.000", "Ru 2.685 0.004 0.000", "Ru -1.339 -2.327 0.000", "Ru 1.339 -2.327 0.000", "Ru -2.685 0.004 0.000", "Ru -1.346 2.323 0.000", "Ru -1.373 0.793 -2.192", "Ru -1.373 0.793 2.192", "Ru 0.000 -1.585 -2.192", "Ru 0.000 -1.585 2.192", "Ru 1.373 0.793 -2.192", "Ru 1.373 0.793 2.192", "Ru -2.674 -1.544 -2.135", "Ru -2.674 -1.544 2.135", "Ru 2.674 -1.544 -2.135", "Ru 2.674 -1.544 2.135", "Ru 0.000 3.088 -2.135", "Ru 0.000 3.088 2.135", "Ru 4.010 0.775 -2.139", "Ru 4.010 0.775 2.139", "Ru -2.677 3.085 -2.139", "Ru -2.677 3.085 2.139", "Ru -1.334 -3.861 -2.139", "Ru -1.334 -3.861 2.139", "Ru 1.334 -3.861 -2.139", "Ru 1.334 -3.861 2.139", "Ru 2.677 3.085 -2.139", "Ru 2.677 3.085 2.139", "Ru -4.010 0.775 -2.139"], "at_the_reference": ["Pd 0.000 0.000 0.000", "Ru 1.356 2.349 0.000", "Ru 2.713 0.000 0.000", "Ru -1.356 -2.349 0.000", "Ru 1.356 -2.349 0.000", "Ru -2.713 0.000 0.000", "Ru -1.356 2.349 0.000", "Ru 1.358 0.784 -2.221", "Ru -1.358 -0.784 2.221", "Ru 1.358 -0.784 2.221", "Ru 0.000 -1.568 -2.221", "Ru 0.000 1.568 2.221", "Ru -1.358 0.784 -2.221", "Ru 2.669 1.541 2.184", "Ru -2.669 -1.541 -2.184", "Ru 0.000 -3.082 2.184", "Ru 2.669 -1.541 -2.184", "Ru -2.669 1.541 2.184", "Ru 0.000 3.082 -2.184", "Ru 1.338 0.772 4.359", "Ru -1.338 -0.772 -4.359", "Ru 0.000 -1.545 4.359", "Ru 1.338 -0.772 -4.359", "Ru -1.338 0.772 4.359", "Ru 0.000 1.545 -4.359", "Ru 4.015 2.318 0.000", "Ru 0.000 4.636 0.000", "Ru 4.015 -2.318 0.000", "Ru -4.012 -0.772 2.196", "Ru 2.675 3.088 -2.196"]}, "notes_on_the_results": {"doubts": ["The two farthest sites differ by 0.046 eV, or 17% of the largest energy near the fault, so the reference is that uncertain."]}, "run_times": ["r²SCAN relaxation of the perfect crystal, in the DFT code (1 atoms): 14 s on 8 vCPUs (AMD EPYC).", "r²SCAN relaxation of a fault, with single points of it and of the perfect crystal, in the DFT code (16 atoms): 452 s on 16 vCPUs (AMD EPYC).", "a search of a guest's sites and forms on the learned potential PET-MAD (192 atoms): 95 s on 16 vCPUs (AMD EPYC).", "r²SCAN runs of the wide cell without a guest, in the DFT code, 2 runs (192 atoms): 134 to 582 s each on 16 vCPUs (AMD EPYC).", "r²SCAN relaxation and single point of a guest at one site, in the DFT code, 5 runs (192 atoms): 1,304 to 3,173 s each on 32 vCPUs (AMD EPYC, Intel Xeon).", "PBEsol search for the perfect crystal's volume, in the DFT code (1 atoms): 8 s on 8 vCPUs (AMD EPYC).", "PBEsol single points on r²SCAN's structures, in the DFT code, 4 runs (192 atoms): 966 to 2,012 s each on 16 vCPUs (AMD EPYC, Intel Xeon, Intel Xeon 6975P-C).", "RPBE search for the perfect crystal's volume, in the DFT code (1 atoms): 7 s on 8 vCPUs (AMD EPYC).", "RPBE single points on r²SCAN's structures, in the DFT code, 4 runs (192 atoms): 713 to 3,256 s each on 16 vCPUs (AMD EPYC, AMD EPYC 9755, Intel Xeon, Intel Xeon 6975P-C)."]}